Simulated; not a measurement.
{"formula": "ZrTe5", "space_group": "Cm", "property": "refractive index and optical absorption", "method": {"name": "r²SCAN with spin–orbit coupling, by independent particles, with the shift that would give HSE06's gap without the coupling, and without excitons, local fields or phonons", "program": "dft", "known_error": "In our tests it missed 15 measured gaps of compounds of Tl, Pb or Bi by 0.4 eV on average, mostly too low, and eight refractive indices were 4% too high."}, "notes": ["Each transition is smeared by 0.1 eV, which limits how well an onset is placed.", "Local fields would lower the index and the absorption most for light polarised perpendicular to its layers. In our tests on four layered semiconductors, that index less the one within the layers was 0.2 to 0.6 too high, so a large birefringence may be half the real one, and a small one many times too small or of the wrong sign.", "The remaining notes are on the crystal's structure and ground state.", "With spin–orbit coupling a gap in r²SCAN+rVV10 is usually too narrow, so it needn't be nearer the real one than the gap without."], "caution": "The crystal's structure or ground state is in some doubt; see the notes after the results.", "structure": {"cell": {"a": 13.897, "b": 3.998, "c": 8.904, "beta": 127.44}, "sites": [["Zr", "2a", 0, 0, 0], ["Te", "2a", 0.0572, 0, 0.7295], ["Te", "2a", 0.3664, 0, 0.681], ["Te", "2a", 0.5167, 0, 0.2618], ["Te", "2a", 0.6951, 0, 0.191], ["Te", "2a", 0.7523, 0, 0.9094]], "relaxed_in": "r²SCAN+rVV10", "starting_structure": "a calculated one from the Alexandria database"}, "values": {"refractive_index_at_long_wavelengths": 4.9, "electronic_permittivity": 24.0, "refractive_index_at_589_nm": 3.63, "refractive_index_at_589_nm_by_polarisation": {"along a": 4.0, "along b": 3.62, "perpendicular to the ab plane": 3.68}, "birefringence_at_long_wavelengths": 2.506, "birefringence_at_589_nm": 0.388, "abbe_number": null, "onset_of_direct_absorption_at_1_per_μm_eV": 0.62, "onset_above_band_gap_eV": 0.28, "onset_of_direct_absorption_at_10_per_μm_eV": 0.91, "direct_absorption_at_589_nm_per_μm": 60, "efficiency_of_an_ideal_solar_cell_0.5_μm_thick_by_direct_absorption_percent": 6.5}, "ground_state": {"method": "r²SCAN+rVV10", "program": "dft", "energy_above_hull_meV_per_atom": 41, "magnetic_order": "none"}, "notes_on_the_results": {"notes": ["Every transition is moved up by 0.19 eV, which without the coupling would make the least direct gap 0.91 eV, as in HSE06. The coupling narrows r²SCAN's least direct gap by 0.33 eV, to 0.40 eV, which the shift makes 0.58 eV. It narrows r²SCAN's band gap by 0.24 eV, and the same change turns the 0.59 eV in HSE06 into 0.35 eV.", "Some polarisation reaches 1 per μm at 0.59 eV, and at 1.01 eV all of them do, a spread of 0.42 eV. The first polarisation lies along b and the last nearly perpendicular to the ab plane, 90° apart.", "Up to 8 eV, the mean ε₂, smoothed, has a peak of 25 at 1.7 eV.", "Light of 589 nm lies above the direct gap, so the index there is the real part of a complex one, which we haven't tested and which can change fast with the wavelength. The mean index doesn't rise from 656 nm to 486, where it is 3.96 and 2.87, so it has no Abbe number.", "Sunlight (AM1.5G) offers 67.8 mA/cm² above the band gap of 0.35 eV, of which a film 500 nm thick on a mirror, with no reflection at its front, absorbs 61.9 by direct transitions. With only the radiative loss of a perfect absorber with that gap, a film's efficiency would be 6.5%.", "Without the coupling, by the same functional and shift, absorption would reach 1 per μm at 0.91 eV, which is 0.32 eV above its band gap of 0.59 eV; the spread between polarisations would be 0.22 eV; at 589 nm the absorption would be 63 per μm and the index 3.63; a film's efficiency would be 14.9%.", "The onsets share the error of HSE06's gap. In our tests on 27 semiconductors to which it gave under 1 eV, HSE06 missed the measured gap by 0.2 eV on average.", "The remaining notes are on the crystal's structure and ground state.", "The crystal lies 41 meV per atom above another structure of this formula, one from the Materials Project in space group Cmcm.", "In r²SCAN+rVV10, a gap as narrow as this crystal's is often half the real one, or less."]}, "run_times": {"this_property": ["r²SCAN single point, 2 runs (6 atoms): 7 s (48 k-points) and 15 s (225 k-points) on 4 vCPUs (AMD EPYC).", "r²SCAN single point with band energies (6 atoms, 135 k-points, bands at 184 k-points): 12 s on 16 vCPUs (AMD EPYC).", "r²SCAN single point with band energies, 4 runs (6 atoms, 135 k-points): from 11 s (bands at 20 k-points) to 16 s (bands at 16 k-points) on 4 vCPUs (AMD EPYC), summing to 53 s.", "HSE06 single point with band energies (6 atoms, 81 k-points, bands at 7 k-points): 36 s on 16 vCPUs (AMD EPYC).", "r²SCAN+SOC single point with band energies (6 atoms, 81 k-points, with a search for the band edges over many further k-points): 13 s on 16 vCPUs (AMD EPYC).", "r²SCAN+SOC single point with independent-particle optics (6 atoms, 288 k-points, 2,304-point k-mesh for the optics, 80 empty bands): 34 min on 16 vCPUs (AMD EPYC).", "r²SCAN single point with independent-particle optics (6 atoms, 288 k-points, 2,304-point k-mesh for the optics, 40 empty bands): 2.8 min on 16 vCPUs (AMD EPYC).", "r²SCAN single point with independent-particle optics (6 atoms, 160 k-points, 40 empty bands): 6.5 min on 4 vCPUs (AMD EPYC).", "Together these used 11 vCPU-hours."]}}